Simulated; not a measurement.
{"formula": "Sc3Zr", "space_group": "P-6m2", "property": "orbital make-up of the electronic states", "method": {"name": "r²SCAN, with Löwdin's projections of the states", "program": "our DFT code", "known_error": "In our tests on 61 crystals, our DFT code and VASP agreed within 0.05 eV on a centre and 1 point on a share nine times in ten, but another choice of orbitals often changes a share by 10 to 60% of itself, and typically moves a centre by 0.1 eV, or by 0.3 for an early metal's d and 0.7 for a metal's p."}, "notes": ["Our DFT code projects the states on free atoms' orbitals, made orthogonal by Löwdin's method, and our own script averages over energy, so counts and shares are approximate.", "A shell's centre is the mean energy of the middle 80% of its filled states, over all its element's atoms, and its marks are the means around their 10% and 90% points. Its count includes its share of the bonds, so a formally empty shell has one too.", "Energies are from the Fermi level, and states are counted down to −17 eV. A shell may have gaps between its marks, so its centre is a mean and needn't be a level. Weight in a distant band can pull a mark far out, and the centre too.", "Densities of states are of both spins, and are converged to about 5%, except beside narrow peaks and in dips. Those at the Fermi level are averaged over about 0.1 eV, so beside a steep edge they take in its tail.", "The rest of the states lies in shells that aren't named, such as most elements' outer s, or in no orbital, as between the atoms. Most metals' empty p shells aren't projected on, so their neighbours' counts and shares take in part of that weight.", "The d shell of Sc is wide enough to take in part of the neighbours' states, so its weight in the filled states and at the Fermi level can be too high.", "The remaining notes are on the crystal's structure and ground state.", "r²SCAN can give a metal moments that are too large, or that the real one lacks, and can choose the wrong order."], "caution": "The crystal's structure or ground state is in some doubt; see the notes after the results.", "values": {"filled_shells": {"Sc 3d": {"electrons_per_atom": 1.8, "centre_eV": -0.93, "lower_mark_eV": -2.1, "upper_mark_eV": -0.2}, "Zr 4d": {"electrons_per_atom": 3.2, "centre_eV": -1.16, "lower_mark_eV": -2.3, "upper_mark_eV": -0.3}}, "states_at_the_fermi_level_per_eV_per_atom": 0.9, "mean_states_per_eV_per_atom_in_ranges_from_the_fermi_level": {"−1.5 to 0 eV": 1.26, "−0.3 to 0 eV": 1.12, "0 to 0.3 eV": 0.9, "0 to 1.5 eV": 1.53}, "shares_at_the_fermi_level_percent": {"Sc 3d": 56, "Zr 4d": 30, "the rest": 14}, "states_at_the_fermi_level_per_eV_per_atom_of_its_element": {"Sc 3d": 0.68, "Zr 4d": 1.07}}, "structure": {"cell": {"a": 3.284, "c": 10.508}, "sites": [["Sc", "1a", 0, 0, 0], ["Sc", "2h", "1/3", "2/3", 0.2567], ["Zr", "1b", 0, 0, 0.5]], "relaxed_in": "r²SCAN", "starting_structure": "a calculated one from the Alexandria database"}, "ground_state": {"method": "r²SCAN", "program": "our DFT code", "energy_above_hull_meV_per_atom": 11, "magnetic_order": "ferromagnetic", "kind_of_order_is_decided_in_this_method": false}, "notes_on_the_results": {"notes": ["Within 1.5 eV of the Fermi level the density of states, per eV and atom and averaged over about 0.1 eV, is highest (2.39) at +1.40 eV. Within 1.5 eV of the Fermi level it is lowest (0.87) at +0.10 eV.", "The remaining notes are on the crystal's structure and ground state.", "The magnetic order is undecided, since the lowest states are too close to rank with confidence."]}, "run_times": {"this_property": ["Our DFT code, r²SCAN single point with density of states (4 atoms, 576 k-points, 3,703-point k-mesh for the density of states, spin-polarised): 1.7 min on 4 vCPUs (Intel Xeon)."]}}